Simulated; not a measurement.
{"formula": "HfS1.259Se0.741", "space_group": "P-3m1", "property": "random alloy", "of": {"alloy": "Hf(S1-xSex)2", "x": 0.37}, "method": {"name": "r²SCAN+rVV10 on a special quasirandom cell of 81 atoms, at 0 K and without the entropy of mixing; the gap is HSE06's without spin–orbit coupling, self-consistent on one k-point, plus what a dense mesh adds in the end members, and with degenerate band edges averaged", "program": "The DFT code, and icet 4.0 for the arrangement", "known_error": "In our tests on 150 semiconductors to which it gave 1 to 4 eV, HSE06 missed the measured gap by 0.3 eV on average, and was up to about 1 eV too narrow in ionic ones; in 15 alloys, mostly of tetrahedral semiconductors, its bowing was 0.2 eV off on average."}, "notes": ["A point with no name holds a band edge of an end member, and in the alloy may lie on a valley's slope.", "The distances are means over each shared site's 3 nearest atoms.", "The formation energy is relative to hcp Hf, orthorhombic S₈ and trigonal Se.", "Our list of phases has no other structure of this formula, so none was compared.", "Coordinates of k are in the reciprocal axes of the conventional cell."], "values": {"band_gap_eV": 1.56, "band_gap_with_spin_orbit_eV": 1.52, "gap_type": "indirect", "valence_top_at": "near k = (0.07, 0.02, 0)", "conduction_bottom_at": "L", "least_direct_gap_at_the_points_calculated_eV": 2.56, "gaps_to_the_conduction_edge_at_other_points_eV": {"M": 1.71, "near k = (0, 0.29, 0.26)": 1.93}, "bowing_at_this_x_eV": 0.21, "end_members_gaps_in_this_structure_eV": {"HfS2": 1.85, "HfSe2": 1.16}, "mixing_energy_meV_per_atom": 2.7, "interaction_parameter_eV_per_shared_site": 0.017, "formation_energy_eV_per_atom": -1.707, "density_g_per_cm3": 6.52, "volume_Å3_per_atom": 23.54, "volume_above_vegards_law_percent": 0.6, "mean_nearest_neighbour_distances_Å": {"Hf–S": 2.54, "Hf–Se": 2.67}}, "structure": {"cell": {"a": 3.674, "c": 6.042}, "sites": [["Hf", "1a", 0, 0, 0], [{"S": 0.63, "Se": 0.37}, "2d", "1/3", "2/3", 0.2454]], "relaxed_in": "r²SCAN+rVV10", "starting_structure": "one between the relaxed HfS2 and HfSe2, both begun in the structure of HfS2, which is a calculated one from the Materials Project"}, "ground_state": {"method": "r²SCAN+rVV10", "program": "dft", "energy_above_hull_meV_per_atom": 3}, "notes_on_the_results": {"notes": ["The gap with spin–orbit coupling is HSE06's, less the 0.04 eV that the coupling takes from r²SCAN+rVV10's gap in this cell.", "The structure is the supercell's average, in HfS2's symmetry, and the atoms lie up to 0.15 Å from its sites. A learned potential took the relaxation's first steps, and DFT finished it."]}, "run_times": {"this_property": ["r²SCAN+rVV10 single point, 6 runs (3 atoms): from 2 s (144 k-points) to 12 s (216 k-points) on 4 vCPUs, summing to 40 s.", "r²SCAN+rVV10 relaxation, 4 runs (3 atoms): from 19 s (288 k-points, 7 steps) to 28 s (196 k-points, 9 steps) on 4 vCPUs (AMD EPYC), summing to 86 s.", "r²SCAN+rVV10 relaxation (81 atoms, 2×2×2 k-mesh, 7 steps): 13 min on 16 vCPUs (AMD EPYC).", "r²SCAN+rVV10 single point with band energies, 8 runs (3 atoms): from 2 s (196 k-points, bands at 12 k-points) to 5 s (27 k-points, bands at 7 k-points) on 4 vCPUs, summing to 29 s.", "r²SCAN+rVV10 single point with band energies (81 atoms, 1 k-point, bands at 20 k-points): 13 min on 16 vCPUs (AMD EPYC).", "r²SCAN+rVV10+SOC single point with band energies, 3 runs (3 atoms): from 8 s (144 k-points, bands at 11 k-points) to 18 s (27 k-points, bands at 7 k-points) on 4 vCPUs, summing to 43 s.", "r²SCAN+rVV10+SOC single point with band energies (81 atoms, 1 k-point, bands at 2 k-points): 70 min on 16 vCPUs (AMD EPYC).", "The learned potential PET-MAD, first guess at the structure, which DFT may not use (3 atoms): 14 s on 4 vCPUs (AMD EPYC).", "The learned potential PET-MAD, relaxations of the shaken end members, with the choice of their supercell (81 atoms): 36 s on 4 vCPUs (AMD EPYC).", "HSE06 single point with band energies, 4 runs (3 atoms, bands at 7 k-points): from 27 s to 47 s (both of those: 27 k-points) on 16 vCPUs, summing to 2.2 min.", "icet and the learned potential PET-MAD, search for a special quasirandom structure, and its relaxation to start DFT from (81 atoms): 68 s on 4 vCPUs (AMD EPYC).", "HSE06 single point with unfolded bands (81 atoms, 1 k-point, bands at 7 k-points): 27 min on 32 vCPUs (AMD EPYC).", "Together these used 41 vCPU-hours.", "Of these, the runs added for a random alloy's supercell used 41 vCPU-hours.", "Its runs, timed or not, include those on its pure end members."]}}